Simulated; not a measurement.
{"formula": "Cs3KCd2Br8", "space_group": "P-3m1", "property": "spin–orbit splittings at the band edges", "method": {"name": "r²SCAN with spin–orbit coupling", "program": "dft", "known_error": "In our tests on 11 semiconductors with no atom heavier than tellurium, r²SCAN's split-off energies were typically 5% under the measured ones (in Carrier and Wei, arXiv:cond-mat/0403409), while its gaps are usually too narrow, and its spin splittings have had only one test against measurement (Sakano et al., arXiv:1205.3005)."}, "notes": ["The bands, and so the gap, were made self-consistent with spin–orbit coupling, with no atom moved.", "The crystal has an inversion, which with time reversal keeps every level twofold, so no band's spins are split.", "The remaining notes are on the crystal's structure and ground state.", "The gap of a halide in r²SCAN+rVV10 is typically 25 to 35% too narrow, by our tests."], "values": {"r²SCAN_gap_without_the_coupling_eV": 4.08, "r²SCAN_gap_with_the_coupling_eV": 3.92, "valence_top_at": "Γ", "conduction_bottom_at": "Γ", "valence_spin_splitting_meV": 0, "valence_spin_splitting_coefficient_α_eV_Å": 0, "conduction_spin_splitting_meV": 0, "conduction_spin_splitting_coefficient_α_eV_Å": 0}, "structure": {"cell": {"a": 7.952, "c": 10.267}, "sites": [["Cs", "1a", 0, 0, 0], ["Cs", "2d", "1/3", "2/3", 0.397], ["K", "1b", 0, 0, 0.5], ["Cd", "2d", "1/3", "2/3", 0.8179], ["Br", "2d", "1/3", "2/3", 0.0634], ["Br", "6i", 0.1658, 0.8342, 0.6993]], "relaxed_in": "r²SCAN+rVV10", "starting_structure": "a calculated one from the Alexandria database"}, "ground_state": {"method": "r²SCAN+rVV10", "program": "dft", "energy_above_hull_meV_per_atom": 69, "magnetic_order": "none"}, "notes_on_the_results": {"notes": ["Without the coupling, neither edge is a threefold level that lies clear of the other bands, so no split-off energy is given."]}, "run_times": {"this_property": ["r²SCAN single point, 2 runs (14 atoms): 11 s (18 k-points) and 16 s (100 k-points) on 4 vCPUs (Intel Xeon).", "r²SCAN single point with band energies (14 atoms, 18 k-points, bands at 29 k-points): 7 s on 16 vCPUs (Intel Xeon).", "r²SCAN single point with band energies (14 atoms, 18 k-points, bands at 3 k-points): 9 s on 4 vCPUs (Intel Xeon).", "r²SCAN+SOC single point with band energies (14 atoms, 18 k-points, with a search for the band edges over many further k-points): 17 s on 16 vCPUs (Intel Xeon).", "Together these used 8.8 vCPU-minutes."]}}